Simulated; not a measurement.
{"formula": "Zr3Ta2C5", "space_group": "R-3m", "property": "electric field gradients and quadrupole couplings", "method": {"name": "r²SCAN", "program": "dft", "known_error": "In our tests on 74 crystals, 83 quadrupole couplings of various elements lay typically 10% from the measured ones, and within 25% four times in five, though small ones can be far off."}, "notes": ["The gradients are for atoms at rest. Vzz is the tensor's principal value of largest size. A coupling is the size of eQVzz/h, for the isotope's tabulated quadrupole moment Q (Stone, IAEA, INDC(NDS)-0833, 2021). A site's number counts its element's sites in the structure's order.", "Spin–orbit coupling is left out, which can move the gradients at and beside Ta. In our tests it moved some heavy elements' by next to nothing, and Bi's in Bi₂Se₃ by over half."], "structure": {"cell": {"a": 3.25, "c": 39.999}, "sites": [["Zr", "3a", 0, 0, 0], ["Zr", "6c", 0, 0, 0.2008], ["Ta", "6c", 0, 0, 0.3995], ["C", "3b", 0, 0, 0.5], ["C", "6c", 0, 0, 0.0972], ["C", "6c", 0, 0, 0.2984]], "relaxed_in": "r²SCAN", "starting_structure": "a calculated one, made by putting other elements into a structure from the Materials Project or the Crystallography Open Database and relaxing it with the learned potential PET-OMat"}, "values": {"sites": {"Zr1": {"Vzz_1e21_V_per_m2": 0.98, "asymmetry": 0.0, "isotope": "91Zr", "quadrupole_coupling_size_MHz": 4.18, "highest_NQR_line_MHz": 1.26}, "Zr2": {"Vzz_1e21_V_per_m2": 0.52, "asymmetry": 0.0, "isotope": "91Zr", "quadrupole_coupling_size_MHz": 2.2, "highest_NQR_line_MHz": 0.66}, "Ta": {"Vzz_1e21_V_per_m2": -5.43, "asymmetry": 0.0, "Vzz_axis": "along c", "isotope": "181Ta", "quadrupole_coupling_size_MHz": 416, "highest_NQR_line_MHz": 89.2}, "C1": {"Vzz_1e21_V_per_m2": 0.14, "asymmetry": 0.0}, "C2": {"Vzz_1e21_V_per_m2": -0.15, "asymmetry": 0.0}, "C3": {"Vzz_1e21_V_per_m2": -0.1, "asymmetry": 0.0}}}, "ground_state": {"method": "r²SCAN", "program": "dft", "energy_above_hull_meV_per_atom": 6, "magnetic_order": "none"}, "notes_on_the_results": {"notes": ["By Löwdin's projections, Ta's d orbitals hold 3.62 electrons, and dxy + dx²−y² − (dxz + dyz)/2 − dz² is −0.05, with z along the axis of Vzz. These counts move charge from anions to cations, so they compare only between sites with like neighbours, and to about 0.03 electron. A positive imbalance makes Vzz more positive, but uneven p orbitals, which aren't counted, often outweigh it.", "At Zr1, Zr2, C1, C2 and C3, a coarser mesh of k-points may change the gradient by up to a quarter, or by 0.04 × 10²¹ V/m² where it is small."]}, "run_times": {"this_property": ["r²SCAN single point with electric field gradients, 2 runs (10 atoms): 8 s (1,600 k-points) and 11 s (3,125 k-points) on 16 vCPUs (AMD EPYC).", "r²SCAN single point (10 atoms, 675 k-points): 11 s on 4 vCPUs (AMD EPYC).", "Together these used 5.8 vCPU-minutes."]}}